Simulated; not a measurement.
{"formula": "C14H11N5", "space_group": "P-1", "property": "band gap", "method": {"name": "HSE06, without phonons or spin–orbit coupling, but for the values that name the coupling", "program": "dft", "known_error": ""}, "notes": ["HSE06's band edges were sought on its k-mesh, at points where the ground state's bands lie at or near their edges, and where its own levels pointed to a narrower gap. So a place that symmetry doesn't fix is usually taken from those bands, and is only rough.", "Coordinates of k are in the reciprocal axes of the conventional cell."], "structure": {"cell": {"a": 7.842, "b": 8.433, "c": 9.457, "alpha": 107.97, "beta": 105.88, "gamma": 94.15}, "sites": [["C", "2i", 0.0426, 0.4356, 0.2625], ["C", "2i", 0.0544, 0.3045, 0.1357], ["C", "2i", 0.055, 0.8762, 0.1445], ["C", "2i", 0.0728, 0.7388, 0.012], ["C", "2i", 0.0966, 0.4719, 0.755], ["C", "2i", 0.1042, 0.9545, 0.7018], ["C", "2i", 0.1105, 0.0796, 0.8435], ["C", "2i", 0.1919, 0.0811, 0.3881], ["C", "2i", 0.214, 0.6441, 0.0291], ["C", "2i", 0.2246, 0.512, 0.9006], ["C", "2i", 0.347, 0.6686, 0.1745], ["C", "2i", 0.3472, 0.832, 0.5937], ["C", "2i", 0.3802, 0.0505, 0.8551], ["C", "2i", 0.4341, 0.6956, 0.6448], ["H", "2i", 0.1049, 0.368, 0.6564], ["H", "2i", 0.1433, 0.4648, 0.3757], ["H", "2i", 0.164, 0.234, 0.1498], ["H", "2i", 0.2334, 0.7791, 0.4868], ["H", "2i", 0.3168, 0.1476, 0.4795], ["H", "2i", 0.3317, 0.4389, 0.9167], ["H", "2i", 0.3355, 0.604, 0.6534], ["H", "2i", 0.4432, 0.9147, 0.5722], ["H", "2i", 0.4968, 0.6293, 0.5593], ["H", "2i", 0.4631, 0.2504, 0.2409], ["H", "2i", 0.475, 0.9381, 0.1087], ["N", "2i", 0.0422, 0.1288, 0.4158], ["N", "2i", 0.205, 0.9611, 0.2624], ["N", "2i", 0.2789, 0.9392, 0.7121], ["N", "2i", 0.2865, 0.1371, 0.9382], ["N", "2i", 0.4622, 0.6732, 0.2836]], "relaxed_in": "r²SCAN+rVV10", "starting_structure": "a measured one from the Crystallography Open Database"}, "values": {"band_gap_eV": 3.69, "gap_type": "indirect", "valence_top_at": "zone-boundary point k = (0.5, −0.5, 0)", "conduction_bottom_at": "near k = (0.22, 0.4, −0.47)", "least_direct_gap_eV": 3.75, "least_direct_gap_at": "near k = (0.36, −0.53, 0.21)", "band_gap_with_spin_orbit_eV": 3.69}, "ground_state": {"method": "r²SCAN+rVV10", "program": "dft", "energy_above_hull_meV_per_atom": 215, "band_gap_eV": 3.02, "magnetic_order": "none"}, "notes_on_the_results": {"notes": ["Spin–orbit coupling doesn't change the gap in r²SCAN on this structure, and so is taken not to change HSE06's.", "The remaining notes are on the crystal's structure and ground state.", "Its volume ends 5% smaller than in the measured structure from which it began. The calculation leaves out thermal and zero-point expansion."]}, "run_times": {"this_property": ["HSE06 single point with band energies (60 atoms, 12 k-points, bands at 8 k-points): 28 s on 16 vCPUs (AMD EPYC).", "r²SCAN single point, 2 runs (60 atoms): 18 s (18 k-points) and 31 s (96 k-points) on 16 vCPUs (Intel Xeon).", "r²SCAN single point with band energies, 2 runs (60 atoms, 18 k-points): 24 s (bands at 52 k-points) and 65 s (bands at 94 k-points) on 16 vCPUs (Intel Xeon).", "r²SCAN+SOC single point with band energies (60 atoms, 18 k-points, with a search for the band edges over many further k-points): 39 s on 16 vCPUs (Intel Xeon).", "Together these used 55 vCPU-minutes.", "Of these, the runs added for a study of the band edges with spin–orbit coupling (methods run: r²SCAN, r²SCAN+SOC) used 47 vCPU-minutes.", "A calculation may also rest on runs that weren't added for it."]}}